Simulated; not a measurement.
{"material": "amorphous Ge₀.₆Ba₀.₄O₁.₆ on 4H-SiC", "family": "amorphous insulators on GaN and silicon carbide", "design": {"channel": "4H-SiC", "host": "Ge", "guest": "Ba", "share": 0.4, "nitrogen": 0}, "what": "one cell of amorphous Ge₀.₆Ba₀.₄O₁.₆", "formula": "Ba16Ge24O64", "method": "Quenched from the melt with the learned potential PET-MAD, which also gave the vibrations, and relaxed with its cell in r²SCAN (our DFT code). The gap with vibrations is from one snapshot, so its difference from the gap at rest is noisy. A gap is at Γ. It passes over one filled level for every 20 anions, and up to as many empty ones that are spread over fewer than ten atoms. The optical permittivity is from r²SCAN in VASP.", "check_against_measurements": {"summary": "Barriers for holes were compared with 18 photoemission values from three groups, mostly of simple oxides on GaN. A change of insulator within one group's values was 0.63 eV off, against 1.03 eV for predicting no change, but among the metal oxides alone it was hardly better than predicting no change. Barriers for electrons failed the same check (1.6 eV off, no better than no change), and oxynitrides, the interface's own dipole and the other properties are unchecked.", "properties": {"barrier for holes": {"bar": "missed, with an error in a change of 0.63 eV, where 0.5 was allowed and predicting no change gives 1.03", "least_change_taken_as_resolved": "0.65 eV"}}, "failed": {"barrier for electrons": "an error in a change of 1.63 eV, against a bar of 0.50 and 1.60 for predicting no change"}}, "known_limit": "Against 12 measured cases on GaN and SiC, ten of this method's conduction edges were within about 0.8 eV, as often high as low. MgO's was about 3 eV too low, and that of an oxide of Al and Ti 1.5 eV too high. So a change in the barrier for electrons between insulators was no better than predicting none.", "caveats": ["By our own rule, a cell is partly crystallised if its cations' strongest Bragg peak is over half a perfect crystal's. Glassy ones have 0.15 to 0.4 of it, and some lie between.", "The hybrid's gaps of these glasses can miss those of real films by about 2 eV either way. Silica's is 9.9 eV against a measured 8.9 (Afanas'ev and Stesmans, 2000), and MgO's barriers on GaN are 2.3 eV for holes and 0.1 for electrons, against a measured 1.2 and 2.8 (Supardan and colleagues, 2019)."], "quench_ps": 14.1, "partly_crystallised": false, "density_g_cm3": 4.441, "optical_permittivity_zz": 2.831, "gap_ev": {"r2scan": 3.506, "hse06": 4.587, "dielectric_dependent_pbe0": 6.346, "dielectric_dependent_pbe0_with_vibrations": 6.194}, "cations": {"Ba": {"anions_around": 6.438, "median_bond_angstrom": 2.775}, "Ge": {"anions_around": 4.083, "median_bond_angstrom": 1.768}}, "largest_force_left_ev_angstrom": 0.048, "structure_from_learned_potential": {"lattice_angstrom": [[12.28, 0.0, 0.0], [0.0, 12.28, 0.0], [0.0, 0.0, 12.28]], "sites_fractional": [["O", 0.9202, 0.9337, 0.8897], ["O", 0.7395, 0.8645, 0.2644], ["O", 0.8564, 0.6654, 0.3127], ["O", 0.1179, 0.8827, 0.0454], ["O", 0.6147, 0.8309, 0.4507], ["O", 0.0596, 0.9405, 0.2717], ["Ge", 0.046, 0.4639, 0.6807], ["Ge", 0.8212, 0.7615, 0.2112], ["Ge", 0.302, 0.6832, 0.3253], ["O", 0.8374, 0.919, 0.478], ["Ge", 0.1454, 0.8258, 0.644], ["O", 0.909, 0.5219, 0.6597], ["O", 0.2995, 0.9747, 0.2174], ["Ge", 0.0532, 0.4836, 0.1396], ["Ge", 0.3384, 0.5071, 0.9171], ["O", 0.8808, 0.1711, 0.3753], ["Ba", 0.4748, 0.2321, 0.4176], ["Ge", 0.0195, 0.9126, 0.1376], ["O", 0.5346, 0.9711, 0.9249], ["O", 0.8092, 0.7277, 0.6767], ["Ba", 0.3949, 0.8924, 0.5451], ["Ba", 0.5642, 0.6935, 0.2876], ["Ge", 0.7181, 0.9137, 0.4055], ["O", 0.6788, 0.2341, 0.5035], ["O", 0.3695, 0.6314, 0.2124], ["O", 0.2161, 0.1724, 0.7139], ["Ba", 0.6604, 0.5218, 0.9527], ["O", 0.9253, 0.4733, 0.2093], ["O", 0.8086, 0.1343, 0.972], ["O", 0.6767, 0.249, 0.2796], ["Ba", 0.3181, 0.7951, 0.0788], ["O", 0.4345, 0.4706, 0.0114], ["O", 0.051, 0.4954, 0.8233], ["O", 0.0014, 0.1086, 0.6901], ["Ge", 0.7431, 0.1768, 0.3926], ["O", 0.3031, 0.8616, 0.8891], ["Ba", 0.0138, 0.7057, 0.9341], ["O", 0.1661, 0.1517, 0.2677], ["O", 0.75, 0.6536, 0.1432], ["Ba", 0.3304, 0.427, 0.2023], ["O", 0.7068, 0.4472, 0.1538], ["O", 0.0935, 0.5435, 0.5692], ["O", 0.1528, 0.7366, 0.7612], ["Ge", 0.8036, 0.5414, 0.2316], ["Ge", 0.8447, 0.9963, 0.9888], ["Ba", 0.9907, 0.2289, 0.1932], ["Ba", 0.7668, 0.3388, 0.6638], ["O", 0.3825, 0.7269, 0.7027], ["O", 0.6708, 0.0487, 0.3673], ["O", 0.9291, 0.7993, 0.1296], ["Ge", 0.2202, 0.5958, 0.5278], ["O", 0.9304, 0.0216, 0.1052], ["Ge", 0.0944, 0.3905, 0.911], ["Ge", 0.603, 0.8511, 0.9798], ["O", 0.1859, 0.3947, 0.702], ["O", 0.0008, 0.3276, 0.6512], ["O", 0.0762, 0.2575, 0.8601], ["O", 0.401, 0.7339, 0.4095], ["O", 0.2923, 0.6405, 0.909], ["O", 0.1979, 0.7361, 0.5379], ["O", 0.7347, 0.4871, 0.3508], ["O", 0.0132, 0.394, 0.026], ["Ge", 0.6925, 0.2002, 0.9155], ["Ba", 0.3957, 0.2428, 0.96], ["O", 0.8442, 0.6045, 0.8804], ["O", 0.5173, 0.4149, 0.3084], ["O", 0.228, 0.5746, 0.3865], ["Ge", 0.6505, 0.3923, 0.2749], ["O", 0.7271, 0.9216, 0.0281], ["Ba", 0.1559, 0.0104, 0.8759], ["Ge", 0.8149, 0.6015, 0.744], ["O", 0.1301, 0.3944, 0.2145], ["Ge", 0.2005, 0.9201, 0.3082], ["O", 0.536, 0.8349, 0.104], ["O", 0.3898, 0.3028, 0.6324], ["O", 0.212, 0.9537, 0.4406], ["O", 0.3849, 0.1018, 0.5469], ["Ge", 0.2732, 0.1187, 0.1833], ["O", 0.2292, 0.931, 0.6774], ["O", 0.2074, 0.7793, 0.2754], ["Ba", 0.8306, 0.9419, 0.6983], ["O", 0.3951, 0.4582, 0.7931], ["Ge", 0.294, 0.7507, 0.806], ["O", 0.4261, 0.1144, 0.7793], ["O", 0.6909, 0.5329, 0.7235], ["O", 0.6153, 0.7439, 0.8928], ["O", 0.1002, 0.6034, 0.091], ["O", 0.3988, 0.1867, 0.2069], ["Ge", 0.3216, 0.4208, 0.6768], ["Ba", 0.0261, 0.0445, 0.4799], ["Ge", 0.5466, 0.0266, 0.7923], ["Ba", 0.933, 0.6948, 0.507], ["O", 0.5877, 0.195, 0.0091], ["Ba", 0.5842, 0.717, 0.6786], ["O", 0.2324, 0.4105, 0.9504], ["O", 0.2489, 0.125, 0.043], ["O", 0.0139, 0.8581, 0.6088], ["O", 0.3325, 0.5226, 0.5777], ["Ge", 0.0764, 0.2224, 0.7192], ["Ba", 0.5811, 0.0507, 0.1584], ["O", 0.7214, 0.327, 0.8658], ["Ge", 0.3497, 0.1639, 0.664], ["O", 0.6614, 0.117, 0.7964], ["O", 0.573, 0.9347, 0.692]]}, "structure_after_r2scan": {"lattice_angstrom": [[11.942, -0.002, -0.168], [-0.002, 12.033, -0.031], [-0.168, -0.031, 12.92]], "sites_fractional": [["O", 0.9289, 0.8975, 0.8866], ["O", 0.76, 0.8828, 0.2711], ["O", 0.8746, 0.6653, 0.3046], ["O", 0.1207, 0.8875, 0.0431], ["O", 0.6088, 0.8441, 0.4332], ["O", 0.0668, 0.9788, 0.2464], ["Ge", 0.0466, 0.4685, 0.697], ["Ge", 0.8296, 0.7698, 0.2178], ["Ge", 0.284, 0.6844, 0.3322], ["O", 0.8384, 0.9177, 0.4865], ["Ge", 0.1335, 0.816, 0.6569], ["O", 0.9077, 0.5301, 0.6746], ["O", 0.3056, 0.9691, 0.2156], ["Ge", 0.0496, 0.4783, 0.1291], ["Ge", 0.347, 0.4986, 0.9187], ["O", 0.9033, 0.1676, 0.3878], ["Ba", 0.4773, 0.1997, 0.3994], ["Ge", 0.0191, 0.9248, 0.1253], ["O", 0.5276, 0.9847, 0.9223], ["O", 0.785, 0.7247, 0.6744], ["Ba", 0.3823, 0.8915, 0.552], ["Ba", 0.5495, 0.7208, 0.2778], ["Ge", 0.7229, 0.9232, 0.4058], ["O", 0.6897, 0.2507, 0.4919], ["O", 0.3529, 0.6247, 0.2287], ["O", 0.1892, 0.1787, 0.6599], ["Ba", 0.6742, 0.5099, 0.959], ["O", 0.9037, 0.5085, 0.1379], ["O", 0.8022, 0.0865, 0.8875], ["O", 0.7103, 0.2543, 0.2755], ["Ba", 0.3058, 0.7781, 0.0823], ["O", 0.4453, 0.4652, 0.0123], ["O", 0.0388, 0.4805, 0.8382], ["O", 0.9739, 0.1059, 0.6953], ["Ge", 0.7622, 0.1885, 0.3944], ["O", 0.304, 0.8542, 0.8976], ["Ba", 0.0172, 0.6962, 0.9435], ["O", 0.2366, 0.1959, 0.2579], ["O", 0.7347, 0.6735, 0.1579], ["Ba", 0.3202, 0.4172, 0.1998], ["O", 0.6848, 0.4606, 0.1607], ["O", 0.0877, 0.5433, 0.5826], ["O", 0.1413, 0.7332, 0.7722], ["Ge", 0.7988, 0.55, 0.2227], ["Ge", 0.8445, 0.9734, 0.9646], ["Ba", 0.0241, 0.2143, 0.2199], ["Ba", 0.7583, 0.3383, 0.6671], ["O", 0.3616, 0.7272, 0.7086], ["O", 0.6794, 0.0615, 0.3713], ["O", 0.9351, 0.804, 0.1341], ["Ge", 0.214, 0.5959, 0.5363], ["O", 0.9216, 0.0269, 0.0777], ["Ge", 0.1028, 0.3743, 0.9127], ["Ge", 0.5845, 0.857, 0.9799], ["O", 0.191, 0.4152, 0.7242], ["O", 0.9957, 0.3327, 0.661], ["O", 0.09, 0.2413, 0.8524], ["O", 0.3861, 0.7509, 0.4045], ["O", 0.2862, 0.6306, 0.9127], ["O", 0.1953, 0.7391, 0.5518], ["O", 0.7526, 0.4859, 0.3419], ["O", 0.0384, 0.3644, 0.032], ["Ge", 0.7052, 0.1979, 0.9017], ["Ba", 0.4298, 0.2261, 0.9684], ["O", 0.8354, 0.6228, 0.8789], ["O", 0.5165, 0.3926, 0.3128], ["O", 0.2129, 0.5795, 0.4013], ["Ge", 0.6535, 0.3915, 0.2774], ["O", 0.7256, 0.9094, 0.0169], ["Ba", 0.1638, 0.011, 0.8786], ["Ge", 0.8068, 0.605, 0.7493], ["O", 0.1019, 0.4082, 0.2348], ["Ge", 0.1997, 0.927, 0.3001], ["O", 0.5258, 0.8512, 0.1016], ["O", 0.3913, 0.3061, 0.6569], ["O", 0.213, 0.9667, 0.425], ["O", 0.3889, 0.108, 0.5534], ["Ge", 0.3086, 0.1131, 0.1714], ["O", 0.2072, 0.9366, 0.6753], ["O", 0.1866, 0.7819, 0.2756], ["Ba", 0.8218, 0.937, 0.7015], ["O", 0.409, 0.4791, 0.7957], ["Ge", 0.2874, 0.742, 0.8176], ["O", 0.3855, 0.1001, 0.778], ["O", 0.6837, 0.5254, 0.7358], ["O", 0.5833, 0.7405, 0.9041], ["O", 0.1315, 0.5796, 0.0784], ["O", 0.4487, 0.158, 0.1791], ["Ge", 0.3278, 0.4319, 0.6883], ["Ba", 0.0347, 0.0341, 0.5091], ["Ge", 0.5245, 0.0334, 0.7926], ["Ba", 0.9069, 0.6828, 0.5114], ["O", 0.6387, 0.2006, 0.0178], ["Ba", 0.5652, 0.7062, 0.708], ["O", 0.2485, 0.3895, 0.9406], ["O", 0.2619, 0.1211, 0.0427], ["O", 0.9978, 0.8397, 0.6166], ["O", 0.3336, 0.5232, 0.5826], ["Ge", 0.0611, 0.2162, 0.7182], ["Ba", 0.6356, 0.0557, 0.159], ["O", 0.7552, 0.3235, 0.8636], ["Ge", 0.3366, 0.168, 0.6607], ["O", 0.6032, 0.1599, 0.7994], ["O", 0.567, 0.939, 0.7031]]}, "run_times": ["r²SCAN and HSE06 on the channel's crystal in our DFT code (8 atoms): 8 s on 16 vCPUs (Intel Xeon).", "melt, quench and vibrations of the glass with PET-MAD, 6 runs (104 atoms): 1,744 to 1,913 s each on 4 vCPUs (AMD EPYC).", "r²SCAN relaxation of the glass in our DFT code, 6 runs (104 atoms): 133 to 1,072 s each on 16 vCPUs (AMD EPYC, Intel Xeon).", "levels of the glass in our DFT code, once with HSE06 and twice with dielectric-dependent PBE0, 6 runs (104 atoms): 379 to 655 s each on 16 vCPUs (AMD EPYC, Intel Xeon).", "melt and quench of the insulator on the channel with PET-MAD, 10 runs (279 atoms): 696 to 2,069 s each on 16 vCPUs (AMD EPYC, Intel Xeon).", "r²SCAN relaxation of the stack in our DFT code, 10 runs (375 atoms): 301 to 569 s each on 16 vCPUs (AMD EPYC, Intel Xeon)."]}